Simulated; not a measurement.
{"formula": "Y2Ir9B6", "space_group": "P6/mmm", "property": "relaxed structure and formation energy", "method": {"name": "r²SCAN", "program": "our DFT code", "known_error": "On alloys and other crystals with few anions or none in our tests, it missed measured formation enthalpies by 0.05 eV per atom and volumes by 1.5% on average. Its competing phases and elements may have used any of our builds. Put on one zero, their energies agreed within 0.13 meV per atom in nine of ten, but about one magnetic run in fifty ended in another state."}, "notes": ["A learned potential took the relaxation's first steps, and DFT finished it. No distortion of lower symmetry was looked for, except any that an order of spins or orbitals brings, so the crystal may be unstable against one.", "The values with spin–orbit coupling rest on a further run, with no atom moved. All the others leave it out. In our tests on six compounds, our DFT code and VASP differed by 0.01 eV per atom on average in the coupling's effect on the formation energy.", "The hull is built from a list of measured and predicted phases of these elements, in the same method. Most of those were relaxed by a learned potential and then loosely by DFT, which in a few left the potential's cell as it was.", "In our tests the cohesive energies of 22 transition metals missed by 0.4 eV per atom on average, and a compound carries its elements' errors in proportion.", "The states at the Fermi level are averaged over about 0.1 eV.", "A label such as Ir1 counts that element's sites, in the structure's order.", "The formation energy is relative to hcp Y (ferromagnetic in r²SCAN, unlike the real metal; the moments lower that metal by about 40 meV per Y atom), fcc Ir and α-rhombohedral B.", "Our list of phases has no other structure of this formula, so none was compared."], "structure": {"cell": {"a": 5.61, "c": 8.595}, "sites": [["Y", "2e", 0, 0, 0.2019], ["Ir", "3f", 0.5, 0, 0], ["Ir", "6i", 0.5, 0, 0.3361], ["B", "2d", "1/3", "2/3", 0.5], ["B", "4h", "1/3", "2/3", 0.1676]], "relaxed_in": "r²SCAN", "before_relaxation": {"source": "a calculated one from the Open Quantum Materials Database", "space_group": "P6/mmm", "cell": {"a": 5.651, "c": 8.631}, "sites": [["Y", "2e", 0, 0, 0.2029], ["Ir", "3f", 0.5, 0, 0], ["Ir", "6i", 0.5, 0, 0.3359], ["B", "2d", "1/3", "2/3", 0.5], ["B", "4h", "1/3", "2/3", 0.1676]]}}, "values": {"formation_energy_eV_per_atom": -0.657, "energy_above_hull_meV_per_atom": 0, "cohesive_energy_eV_per_atom": 7.1, "band_gap_eV": 0.0, "states_at_fermi_level_per_eV_per_atom": 0.21, "unenhanced_sommerfeld_coefficient_mJ_per_K2_per_mol_of_atoms": 0.49, "density_g_per_cm3": 13.98, "volume_Å3_per_atom": 13.78, "magnetic_order": "none", "formation_energy_with_spin_orbit_eV_per_atom": -0.636, "band_gap_with_spin_orbit_eV": 0.0, "states_at_fermi_level_with_spin_orbit_per_eV_per_atom": 0.18, "dimensions_of_bonding": 3, "is_polar": false, "nearest_neighbours_Å": {"Ir–B": 2.15, "Y–Ir": 3.03}, "neighbours": {"Y": "12 Ir (6 at 3.03 and 6 at 3.30 Å), 6 B at 3.25 Å and 1 Y at 3.47 Å", "Ir1": "4 B at 2.17 Å, 6 Ir (4 at 2.80 and 2 at 2.89 Å) and 4 Y at 3.30 Å", "Ir2": "4 B (2 at 2.15 and 2 at 2.17 Å), 6 Ir (4 at 2.80, 1 at 2.82 and 1 at 2.89 Å) and 2 Y at 3.03 Å", "B1": "6 Ir at 2.15 Å", "B2": "6 Ir at 2.17 Å and 3 Y at 3.25 Å"}, "lowest_mixture_of_other_formulas": [{"formula": "Y3Ir8B6", "space_group": "Fmmm", "share_of_atoms": 0.667, "formation_energy_eV_per_atom": -0.811, "structure_is_by_analogy": true}, {"formula": "Ir2B", "space_group": "P2_1/m", "share_of_atoms": 0.265, "formation_energy_eV_per_atom": -0.202, "structure_is_from": "our own calculations"}, {"formula": "Ir4B3", "space_group": "Fmm2", "share_of_atoms": 0.069, "formation_energy_eV_per_atom": -0.26, "structure_is_from": "our own calculations"}], "energy_above_that_mixture_meV_per_atom": -45}, "notes_on_the_results": {"notes": ["The relaxed crystal is itself among the listed phases, one from OQMD.", "No lower state came from starting with parallel spins."]}, "run_times": {"relaxation_and_ground_state": ["The learned potential PET-MAD, first guess at the structure, which DFT may not use (17 atoms): 18 s on 4 vCPUs (AMD EPYC).", "Our DFT code, r²SCAN single point, 5 runs (17 atoms): from 10 s (196 k-points, light settings) to 20 s (486 k-points) on 4 vCPUs (AMD EPYC), summing to 75 s.", "Our DFT code, r²SCAN relaxation, 2 runs (17 atoms): 9 s (486 k-points, 3 steps) and 12 s (245 k-points, 6 steps) on 16 vCPUs (AMD EPYC).", "Our DFT code, r²SCAN single point with band energies (17 atoms, 245 k-points, bands at 95 k-points): 13 s on 16 vCPUs (AMD EPYC).", "Our DFT code, r²SCAN single point with density of states (17 atoms, 100 k-points, 800-point k-mesh for the density of states): 9 s on 16 vCPUs (AMD EPYC).", "Our DFT code, r²SCAN+SOC single point with density of states (17 atoms, 100 k-points, 800-point k-mesh for the density of states): 23 s on 16 vCPUs (AMD EPYC).", "Together these used 24 vCPU-minutes."]}}